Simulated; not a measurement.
{"material": "amorphous SiO₂/largely crystalline HfO₂ with an oxide layer of 75% B and 25% Hg", "family": "dipole layers between amorphous silica and largely crystalline hafnia", "design": {"dopant": "Hg", "codopant": "B", "share": 75}, "added_cations_1e14_per_cm2": {"B": 5.44, "Hg": 1.81}, "method": "Learned potentials made this structure. NEP89 quenched the two films, and PET-MAD relaxed them, and then, with every mass set to 25 u, melted the middle of the stack at 5000 K, held it at 3200 K for 4.5 ps, cooled it to 1400 K in 9 ps and then to 100 K, and relaxed it. r²SCAN at 500 eV (PAW, Γ point, dipole correction) then relaxed it for up to 12 steps, towards 0.12 eV/Å. Atoms tagged 0 stayed where the potentials put them, and those tagged 2 moved as one body. The undoped stacks' and crystalline oxides' values were calculated beforehand in the DFT code, with the same PAW files. A threshold shift is the vacuum step of a blank, which is the same stack with a layer of HfO₂, less this stack's.", "check_against_measurements": "This method missed its check: for six elements, differences between mean shifts were 0.32 V off, where 0.25 was allowed and predicting no change gives 0.44. That supports a large change's direction, and not its size. The other quantities are unchecked. No measured shift was compared for B. No measured shift was compared for Hg.", "limits": "There is no silicon channel, gate metal or fixed charge, and the layer was put at the interface by hand. The potentials have no explicit long-range electrostatics. PET-MAD's energies favour large dipoles more than r²SCAN's do, so it probably exaggerates differences between layers. The slab's free faces can set its gap. The melt's height is fixed by an assumed volume for each oxide, which the added thickness mostly repeats.", "note": "This is one small glass. Its step scatters from glass to glass by 0.6 to 1.2 V, depending on the layer, so only the mean of many is a prediction. A state's shares are as the DFT code divides it among the atoms, and another division would give other shares.", "zero_of_the_shifts": "The blank only adds HfO₂ to HfO₂, which should shift nothing, yet its vacuum step lies 0.26 ± 0.05 V from that of the stack with no layer, for an unknown cause. So the zero of these shifts is unsure by about that much, and those from the blank were mostly more negative than the measured ones.", "threshold_shift_of_all_cells_V": {"mean": -0.563, "standard_error": 0.1, "cells": 96, "mean_from_the_stack_with_no_layer": -0.303}, "left_out_of_the_mean_because": "the gap was under 0.2 eV", "r2SCAN": {"vacuum_step_hafnia_less_silica_eV": -1.29, "slab_gap_eV": 0.035, "highest_filled_state_shares": {"Si": 0.0, "O": 0.95, "Hf": 0.04, "Hg": 0.0, "B": 0.01}, "lowest_empty_state_shares": {"Si": 0.0, "O": 0.91, "Hf": 0.01, "Hg": 0.05, "B": 0.02}, "threshold_shift_V": 0.023, "largest_force_left_eV_per_angstrom": 0.091, "dopants": {"B": {"effective_coordination_number": 2.98, "oxygen_bond_angstrom": 1.368, "share_of_its_oxygens_on_Si": 0.29, "share_of_its_oxygens_on_Hf": 0.36}, "Hg": {"effective_coordination_number": 1.03, "oxygen_bond_angstrom": 2.042, "share_of_its_oxygens_on_Si": 0.5, "share_of_its_oxygens_on_Hf": 0.0}}, "Si_O_Si_bridges": 41, "oxygens_on_one_Si": 14, "O_O_bonds": 0}, "structure_from_the_learned_potentials": {"cell_angstrom": [10.5, 10.5, 29.0], "elements": "Si O Si O O O O O O Si O O Si O O O Si O O O Si O O O Si O O O O O Si O Si Si Si Si Si Si O O O O O Si Si O O O Si O O Si O Si Si O O Si O Si O O O O Si O O O O O Si O O O O Hf O O O O Hf O O Hf O Hf Hf O O O O O Hf O Hf O Hf O Hf Hf Hf O Hf O Hf O Hf O Hf O O Hf O O Hf O Hf O O O O O O Hf Hf Hf Hf O O O O Hf O O O O O O O O O Hf O O O O O O Hg B B B O O B O B O O Hg O B O", "tags": "1101011001111011100000001111101011110001110010010010100110011011100100011222211212221212111121121112121222112221121122111211122112222222111122121111111111111111111", "positions_angstrom": [[8.55, 10.483, 11.915], [10.0, 9.791, 11.674], [9.562, 9.841, 6.649], [0.332, 7.868, 16.111], [8.583, 8.67, 6.041], [10.122, 5.259, 17.506], [1.967, 1.587, 12.483], [3.155, 3.699, 8.204], [9.185, 4.072, 5.944], [4.535, 4.034, 10.71], [2.555, 0.367, 10.171], [3.506, 9.044, 16.478], [7.606, 7.347, 9.71], [2.905, 9.26, 7.936], [3.641, 8.441, 10.375], [6.227, 1.9, 11.285], [2.526, 9.349, 9.568], [1.441, 1.63, 7.64], [7.373, 2.01, 6.123], [2.531, 6.176, 7.654], [7.741, 3.559, 6.575], [5.068, 5.57, 7.934], [2.299, 7.861, 5.713], [6.284, 1.317, 8.395], [1.707, 1.751, 14.108], [1.366, 2.71, 9.945], [9.017, 7.839, 10.269], [5.668, 3.857, 9.564], [5.238, 8.836, 12.535], [8.574, 0.166, 7.666], [5.141, 8.779, 10.909], [7.752, 3.458, 8.231], [2.545, 10.352, 16.438], [6.5, 0.881, 10.025], [6.803, 3.291, 11.977], [8.325, 10.457, 16.365], [7.122, 0.737, 7.139], [2.515, 6.272, 6.036], [0.587, 4.054, 7.659], [2.245, 0.421, 14.943], [2.326, 6.65, 17.914], [3.625, 5.293, 10.128], [2.121, 0.061, 5.735], [1.067, 1.28, 6.071], [7.237, 4.264, 9.499], [4.037, 5.784, 5.559], [10.129, 0.573, 5.736], [1.078, 8.694, 9.877], [3.575, 5.255, 8.488], [0.416, 9.106, 7.16], [7.903, 3.77, 10.872], [7.108, 8.424, 6.74], [8.63, 1.253, 12.84], [5.492, 5.781, 6.373], [1.964, 9.177, 6.61], [6.271, 7.652, 10.575], [5.442, 4.279, 12.031], [1.657, 3.068, 8.376], [7.347, 8.009, 8.299], [2.342, 1.797, 10.924], [7.647, 5.79, 9.368], [6.373, 9.893, 6.58], [3.684, 2.696, 10.917], [0.338, 7.257, 12.012], [10.393, 8.377, 10.975], [0.985, 2.749, 5.362], [1.237, 5.369, 5.488], [7.97, 0.298, 10.397], [6.233, 7.219, 6.107], [6.572, 4.59, 6.047], [0.334, 4.105, 6.059], [5.435, 10.179, 10.178], [8.956, 7.779, 14.621], [2.333, 8.15, 21.818], [0.57, 3.216, 23.633], [4.082, 7.036, 22.105], [5.827, 5.63, 21.619], [0.578, 1.538, 19.95], [4.056, 1.354, 19.889], [7.586, 0.41, 23.57], [6.02, 0.377, 19.527], [4.078, 3.22, 23.631], [0.576, 0.407, 23.576], [4.076, 1.785, 22.106], [9.447, 3.201, 16.542], [0.582, 7.033, 22.111], [9.485, 5.568, 19.377], [7.574, 3.219, 23.629], [7.666, 5.93, 15.255], [2.744, 8.921, 19.22], [8.751, 0.879, 17.685], [7.478, 3.506, 13.379], [9.324, 4.369, 23.206], [5.927, 1.526, 17.894], [5.795, 5.379, 19.436], [2.32, 0.373, 21.621], [9.372, 0.438, 19.556], [7.746, 9.624, 19.674], [7.533, 2.904, 17.618], [2.324, 4.368, 23.206], [2.084, 0.251, 19.328], [5.826, 2.901, 21.811], [0.738, 8.055, 18.112], [4.074, 5.66, 23.572], [0.572, 1.783, 22.104], [4.088, 8.468, 23.633], [7.321, 8.095, 18.439], [7.448, 6.664, 20.006], [5.827, 4.37, 23.2], [7.581, 8.469, 23.631], [5.832, 8.153, 21.81], [4.01, 7.882, 18.09], [0.586, 4.335, 19.722], [9.325, 5.629, 21.625], [2.216, 5.354, 19.522], [3.89, 4.131, 19.618], [9.335, 9.621, 23.202], [9.335, 8.151, 21.818], [0.69, 6.865, 19.965], [0.161, 2.031, 14.331], [5.434, 9.143, 18.816], [0.586, 8.466, 23.638], [2.836, 3.704, 17.058], [4.19, 2.724, 18.173], [8.72, 2.429, 14.496], [7.577, 1.785, 22.1], [5.835, 9.618, 23.201], [7.924, 4.292, 19.034], [0.253, 9.528, 19.518], [5.829, 0.376, 21.619], [7.573, 5.662, 23.578], [7.582, 7.036, 22.105], [4.078, 0.41, 23.575], [2.323, 2.897, 21.821], [9.33, 0.376, 21.615], [2.318, 5.625, 21.623], [5.802, 6.74, 17.917], [1.244, 10.036, 17.389], [4.152, 6.675, 19.945], [3.098, 1.0, 17.53], [0.576, 5.658, 23.583], [2.333, 9.618, 23.207], [7.618, 1.666, 20.003], [9.324, 2.903, 21.813], [2.591, 2.971, 14.775], [7.559, 9.384, 12.62], [5.744, 3.974, 17.97], [9.253, 7.481, 18.347], [2.06, 6.991, 13.025], [6.688, 4.95, 15.418], [9.823, 8.45, 15.46], [10.329, 4.258, 16.644], [5.374, 5.089, 15.301], [7.183, 3.728, 15.841], [2.127, 3.666, 15.892], [6.649, 7.632, 13.968], [7.772, 7.133, 14.634], [7.64, 1.129, 15.503], [0.92, 4.293, 15.791], [4.138, 6.24, 14.216], [9.597, 9.824, 15.598], [6.52, 8.651, 13.062], [7.391, 9.228, 16.794]]}, "structure_after_r2SCAN": {"cell_angstrom": [10.5, 10.5, 29.0], "elements": "Si O Si O O O O O O Si O O Si O O O Si O O O Si O O O Si O O O O O Si O Si Si Si Si Si Si O O O O O Si Si O O O Si O O Si O Si Si O O Si O Si O O O O Si O O O O O Si O O O O Hf O O O O Hf O O Hf O Hf Hf O O O O O Hf O Hf O Hf O Hf Hf Hf O Hf O Hf O Hf O Hf O O Hf O O Hf O Hf O O O O O O Hf Hf Hf Hf O O O O Hf O O O O O O O O O Hf O O O O O O Hg B B B O O B O B O O Hg O B O", "tags": "1101011001111011100000001111101011110001110010010010100110011011100100011222211212221212111121121112121222112221121122111211122112222222111122121111111111111111111", "positions_angstrom": [[8.495, 10.318, 11.843], [9.976, 9.696, 11.648], [9.562, 9.841, 6.649], [0.24, 7.551, 15.925], [8.583, 8.67, 6.041], [10.017, 4.972, 17.441], [1.902, 1.525, 12.445], [3.155, 3.699, 8.204], [9.185, 4.072, 5.944], [4.507, 3.974, 10.684], [2.504, 0.326, 10.158], [3.347, 8.744, 16.316], [7.577, 7.318, 9.693], [2.905, 9.26, 7.936], [3.582, 8.391, 10.383], [6.229, 1.833, 11.249], [2.497, 9.315, 9.548], [1.441, 1.63, 7.64], [7.373, 2.01, 6.123], [2.531, 6.176, 7.654], [7.741, 3.559, 6.575], [5.068, 5.57, 7.934], [2.299, 7.861, 5.713], [6.284, 1.317, 8.395], [1.625, 1.526, 14.057], [1.345, 2.707, 9.944], [9.001, 7.744, 10.28], [5.646, 3.807, 9.552], [5.22, 8.798, 12.507], [8.574, 0.166, 7.666], [5.087, 8.751, 10.88], [7.752, 3.458, 8.231], [2.393, 10.056, 16.292], [6.45, 0.808, 9.989], [6.78, 3.215, 11.954], [8.196, 10.136, 16.165], [7.122, 0.737, 7.139], [2.515, 6.272, 6.036], [0.587, 4.054, 7.659], [2.137, 0.143, 14.798], [2.187, 6.332, 17.725], [3.621, 5.265, 10.137], [2.121, 0.061, 5.735], [1.067, 1.28, 6.071], [7.21, 4.239, 9.494], [4.037, 5.784, 5.559], [10.129, 0.573, 5.736], [1.05, 8.642, 9.824], [3.575, 5.255, 8.488], [0.416, 9.106, 7.16], [7.87, 3.76, 10.88], [7.108, 8.424, 6.74], [8.571, 1.151, 12.687], [5.492, 5.781, 6.373], [1.964, 9.177, 6.61], [6.239, 7.647, 10.553], [5.414, 4.203, 12.02], [1.657, 3.068, 8.376], [7.347, 8.009, 8.299], [2.304, 1.759, 10.894], [7.584, 5.766, 9.357], [6.373, 9.893, 6.58], [3.661, 2.638, 10.913], [0.382, 7.202, 11.97], [10.391, 8.301, 10.925], [0.985, 2.749, 5.362], [1.237, 5.369, 5.488], [7.87, 0.096, 10.352], [6.233, 7.219, 6.107], [6.572, 4.59, 6.047], [0.334, 4.105, 6.059], [5.329, 10.158, 10.143], [8.904, 7.425, 14.419], [2.174, 7.849, 21.64], [0.412, 2.915, 23.455], [3.923, 6.735, 21.927], [5.669, 5.328, 21.441], [0.411, 1.222, 19.744], [3.898, 1.024, 19.721], [7.428, 0.108, 23.392], [5.854, 0.026, 19.368], [3.919, 2.919, 23.453], [0.418, 0.106, 23.398], [3.917, 1.484, 21.928], [9.271, 2.947, 16.465], [0.423, 6.732, 21.933], [9.271, 5.366, 19.289], [7.415, 2.918, 23.451], [7.522, 5.742, 15.258], [2.57, 8.595, 19.009], [8.615, 0.536, 17.496], [7.428, 3.386, 13.384], [9.166, 4.068, 23.028], [5.755, 1.176, 17.735], [5.627, 5.075, 19.302], [2.162, 0.072, 21.443], [9.232, 0.069, 19.39], [7.58, 9.309, 19.481], [7.391, 2.523, 17.715], [2.165, 4.067, 23.028], [1.94, -0.064, 19.2], [5.667, 2.6, 21.633], [0.624, 7.749, 17.951], [3.916, 5.359, 23.394], [0.413, 1.482, 21.926], [3.93, 8.167, 23.455], [7.154, 7.786, 18.23], [7.298, 6.387, 19.819], [5.668, 4.069, 23.022], [7.423, 8.168, 23.453], [5.674, 7.852, 21.632], [3.862, 7.56, 17.894], [0.396, 4.054, 19.536], [9.166, 5.328, 21.448], [2.102, 5.038, 19.324], [3.756, 3.812, 19.51], [9.176, 9.32, 23.024], [9.177, 7.85, 21.64], [0.549, 6.548, 19.776], [0.079, 1.774, 14.324], [5.282, 8.815, 18.619], [0.428, 8.164, 23.46], [2.602, 3.485, 17.103], [4.028, 2.39, 18.07], [8.634, 2.157, 14.381], [7.419, 1.484, 21.922], [5.676, 9.317, 23.023], [7.776, 4.016, 18.973], [0.123, 9.196, 19.379], [5.671, 0.075, 21.441], [7.414, 5.36, 23.4], [7.423, 6.735, 21.928], [3.92, 0.108, 23.397], [2.164, 2.596, 21.643], [9.172, 0.074, 21.437], [2.16, 5.324, 21.445], [5.651, 6.399, 17.737], [1.072, 9.724, 17.211], [3.975, 6.362, 19.744], [2.924, 0.711, 17.38], [0.417, 5.357, 23.405], [2.175, 9.317, 23.029], [7.466, 1.39, 19.743], [9.166, 2.602, 21.635], [2.504, 2.702, 14.826], [7.569, 9.232, 12.651], [5.618, 3.603, 17.897], [9.104, 7.2, 18.168], [2.154, 6.779, 12.806], [6.657, 4.68, 15.391], [9.736, 8.135, 15.26], [10.185, 3.988, 16.555], [5.345, 4.651, 15.209], [7.175, 3.486, 15.881], [1.97, 3.405, 15.892], [6.586, 7.376, 13.803], [7.671, 6.873, 14.494], [7.535, 0.798, 15.273], [0.756, 4.006, 15.7], [4.184, 5.749, 13.898], [9.478, 9.491, 15.407], [6.488, 8.499, 12.992], [7.265, 8.895, 16.571]]}, "run_times": ["melt and quench of 2 cells with the learned potential PET-MAD, 64 runs (163 atoms): 2,008 to 6,392 s each on 4 vCPUs (AMD EPYC, Intel Xeon).", "r²SCAN relaxation, 120 runs (163 atoms): 135 to 1,587 s each on 16 vCPUs (AMD EPYC, Intel Xeon).", "HSE06 single point, 3 runs (163 atoms): 745 to 1,022 s each on 16 vCPUs (Intel Xeon)."]}